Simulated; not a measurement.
{"formula": "Y2PtCu", "space_group": "Pmn2_1", "property": "Bader charges", "method": {"name": "r²SCAN, with Bader's analysis of the density", "program": "our DFT code", "known_error": "In our tests on over 100 crystals, our DFT code's and VASP's mean charges of an element differed by 0.01 e in the median, and by about 0.3 e at most, in perchlorates, where our DFT code's match a calculation with all the electrons."}, "notes": ["Sites are numbered by element in the order of the structure's list, and are given only where an element's atoms differ by 0.05 e or more.", "A Bader charge is not an oxidation state: in a salt it's usually smaller, and in an alloy it also counts how the atoms share the space.", "Our own script averages the atoms' charges, and gives any maximum of the density on a bond between two like atoms of a non-metal or metalloid to those atoms.", "Electrons between the atoms, as in an electride, count as an atom's unless the density has a maximum there.", "The values leave out spin–orbit coupling."], "values": {"mean_charges_e": {"Y": 1.63, "Pt": -2.18, "Cu": -1.08}, "charges_of_unlike_sites_e": {"Y1": 1.66, "Y2": 1.6}, "mean_basin_volumes_Å3": {"Y": 16.4, "Pt": 31.8, "Cu": 22.7}}, "structure": {"cell": {"a": 4.452, "b": 7.141, "c": 5.491}, "sites": [["Y", "2a", 0, 0.0627, 0], ["Y", "2a", 0, 0.5706, 0.2239], ["Pt", "2a", 0, 0.2161, 0.4973], ["Cu", "2a", 0, 0.7105, 0.7275]], "relaxed_in": "r²SCAN", "starting_structure": "a calculated one from the Open Quantum Materials Database"}, "ground_state": {"method": "r²SCAN", "program": "our DFT code", "energy_above_hull_meV_per_atom": 0, "magnetic_order": "none"}, "run_times": {"this_property": ["Our DFT code, r²SCAN single point with Bader charges (8 atoms, 480 k-points): 66 s on 4 vCPUs (AMD EPYC)."]}}